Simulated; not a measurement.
{"property": "segregation of a dopant, solute or vacancy to a planar fault", "host": "Ru", "host_structure": "fcc", "fault": "intrinsic stacking fault on (1 1 1)", "guest": "Ta on a site of Ru", "series": ["Guests on sites of Ru at the intrinsic stacking fault on (1 1 1) in fcc Ru"], "definition": "A segregation energy is that of the cell with the guest at a site, less that with it at the reference, 12.0 Å from the fault's middle. A negative one means that the fault binds the guest.", "method": "r²SCAN in VASP 6.6.1, with plane waves and PAW, in a fixed periodic cell of 132 sites, in which the faults lie 24 Å apart and the guest 9.3 Å from its images. The learned potential PET-MAD, which knows no charge, relaxed 15 starts, with the guest or its neighbours pushed off each site. r²SCAN relaxed every atom, from each ideal site, with no shake to break a start's symmetry. It took the PAW files Ru and Ta_sv_GW, and our own optimiser moved the atoms. Any Bader charges are critic2's, on VASP's grid, and any moments are within the PAW spheres. The plane waves had a cutoff of 360 eV, with Gaussian smearing of 0.2 eV, and energies are taken to zero width. It was relaxed on 4×4×1 k-points, and its energy is on 7×7×2. Each final structure was run with and without spin, on the coarser mesh, and the lower state kept. PBEsol and RPBE repeated the main sites as single points on r²SCAN's structures, at 360 and 360 eV. The structures were scaled by 0.993 for PBEsol and 1.009 for RPBE, which brings the pure host to that functional's own volume. There is no spin–orbit coupling, and no vibration or temperature. Neighbours are listed out to 3.27 Å, or to 1.22 times the nearest one's distance if that is more. The clean fault's and the perfect crystal's values are from smaller cells, with their own meshes and cutoffs.", "known_errors": "No segregation energy has been checked directly. The changes that they imply in an intrinsic fault's energy missed their check against four measured alloys of Cu and Ag, with 5 to 10% of solute: all fell, as measured, but the median error was 75% (8 mJ/m²), and the three of Cu fell too far. Wider or longer cells, or denser k-meshes, moved the energies of ten substitutional solutes in nonmagnetic elemental metals by 0.005 eV (5%) on average, and at most by 0.02. Larger cells weren't tried in compounds. A search with three times the starts and no symmetry changed one of 13 cases drawn at random, none of them an interstitial, by over 0.01 eV. That was Ni in TiN, by 0.06, which can leave its site in several directions. A metal's expansion is an estimate, corrected by the finer mesh's stress and a guessed stiffness, and can differ by 0.05 Å from its relaxed structure's. Any checks and tests that are quoted were made in another program, our DFT code, on like cells. On six nonmagnetic solutes in metals, the two programs' segregation energies differed on average by 0.005 eV (6%) in r²SCAN, and 0.006 (9%) in PBEsol and RPBE.", "segregation_energy_on_the_site_nearest_the_fault's_middle_eV": {"r2SCAN": 0.213, "PBEsol": 0.218, "RPBE": 0.205}, "agreement": "The methods agree on the sign. They span 0.013, or 6% of their mean size.", "lowest_site_near_the_fault": {"height_ang": -5.43, "segregation_energy_eV": {"r2SCAN": -0.047, "PBEsol": -0.047, "RPBE": -0.044}}, "sites": [{"height_ang": -1.05, "segregation_energy_eV": {"r2SCAN": 0.213, "PBEsol": 0.218, "RPBE": 0.205}, "r2SCAN": {"without_the_guest": {"stacking": "hexagonal", "neighbours_ang": "3 Ru at 2.614, 3 Ru at 2.658, 6 Ru at 2.677"}, "neighbours_ang": "3 Ru at 2.659, 6 Ru at 2.699, 3 Ru at 2.706", "move_off_the_site_ang": 0.02, "bader_charge_e": 1.4, "segregation_on_the_coarser_mesh_eV": 0.173}}, {"height_ang": -3.22, "segregation_energy_eV": {"r2SCAN": 0.053, "PBEsol": 0.045, "RPBE": 0.048}, "r2SCAN": {"without_the_guest": {"stacking": "cubic", "neighbours_ang": "3 Ru at 2.658, 6 Ru at 2.677, 3 Ru at 2.696"}, "neighbours_ang": "9 Ru at 2.715, 3 Ru at 2.718", "move_off_the_site_ang": 0.04, "bader_charge_e": 1.3, "segregation_on_the_coarser_mesh_eV": 0.05}}, {"height_ang": -5.43, "segregation_energy_eV": {"r2SCAN": -0.047, "PBEsol": -0.047, "RPBE": -0.044}, "r2SCAN": {"without_the_guest": {"stacking": "cubic", "neighbours_ang": "3 Ru at 2.666, 6 Ru at 2.677, 3 Ru at 2.696"}, "neighbours_ang": "9 Ru at 2.714, 3 Ru at 2.743", "move_off_the_site_ang": 0.0, "bader_charge_e": 1.3, "segregation_on_the_coarser_mesh_eV": -0.054}}, {"height_ang": -9.79, "segregation_energy_eV": {"r2SCAN": 0.003}, "r2SCAN": {"without_the_guest": {"stacking": "cubic", "neighbours_ang": "9 Ru at 2.676, 3 Ru at 2.682"}, "neighbours_ang": "6 Ru at 2.714, 6 Ru at 2.727", "move_off_the_site_ang": 0.0, "bader_charge_e": 1.3, "segregation_on_the_coarser_mesh_eV": -0.001}}, {"height_ang": -11.97, "role": "the reference", "stands_at_eV": 0.0, "r2SCAN": {"without_the_guest": {"stacking": "cubic", "neighbours_ang": "12 Ru at 2.676"}, "neighbours_ang": "6 Ru at 2.713, 6 Ru at 2.727", "move_off_the_site_ang": 0.0, "bader_charge_e": 1.4}}], "change_in_the_fault's_energy_for_each_percent_of_those_sites_mJ_per_m2": {"about": "It's an estimate for dilute guests spread at random, with no segregation. One part sums the energies on the 6 atomic planes of Ru nearest the fault, and is uncertain by about 0.8, from the reference alone. The other is from the fault's own stress, as each per cent changes the lattice by +0.107%, taken as alike along all axes.", "r2SCAN": 3.7, "its_parts": {"from_the_sites": 11.3, "from_the_lattice": -7.6}}, "relaxation_volume_at_the_reference_from_the_cell's_pressure_r2SCAN_ang3": 4.3, "clean_fault_r2SCAN": {"energy_mJ_per_m2": -605, "expansion_along_the_normal_ang": -0.1, "volume_for_each_site_ang3": 13.51}, "perfect_crystal_r2SCAN": {"space_group": "Fm-3m (225)", "unstrained_cell_to_which_the_indices_refer": {"a_ang": 3.786, "b_ang": 3.786, "c_ang": 3.786, "alpha": 90.0, "beta": 90.0, "gamma": 90.0}, "bulk_modulus_at_fixed_shape_and_sites_GPa": 333}, "structures_r2SCAN": {"about": "The atoms are those nearest the guest, in Å from it, with z along the fault's normal.", "cell_ang": [[8.031, -4.637, 0.0], [0.0, 9.273, 0.0], [0.0, 0.0, 23.945]], "at_a_height_of_-1.05_ang": ["Ta 0.000 0.000 0.000", "Ru 1.354 0.782 2.151", "Ru 0.000 -1.564 2.151", "Ru -1.354 0.782 2.151", "Ru 1.343 2.341 0.014", "Ru 2.699 -0.007 0.014", "Ru -1.356 -2.334 0.014", "Ru 1.356 -2.334 0.014", "Ru -2.699 -0.007 0.014", "Ru -1.343 2.341 0.014", "Ru 1.371 0.791 -2.195", "Ru 0.000 -1.583 -2.195", "Ru -1.371 0.791 -2.195", "Ru -2.672 -1.543 2.127", "Ru 2.672 -1.543 2.127", "Ru 0.000 3.086 2.127", "Ru -2.670 -1.541 -2.148", "Ru 2.670 -1.541 -2.148", "Ru 0.000 3.083 -2.148", "Ru 0.000 0.000 4.261", "Ru 1.337 -3.866 2.130", "Ru -2.680 3.091 2.130", "Ru 2.683 3.084 -2.150", "Ru 4.013 0.781 -2.150", "Ru -1.330 -3.866 -2.150", "Ru 1.330 -3.866 -2.150", "Ru -4.013 0.781 -2.150", "Ru -2.683 3.084 -2.150", "Ru -1.334 -0.770 -4.362", "Ru 0.000 1.540 -4.362"], "at_the_reference": ["Ta 0.000 0.000 0.000", "Ru 1.357 2.350 0.000", "Ru 2.713 0.000 0.000", "Ru -1.357 -2.350 0.000", "Ru 1.357 -2.350 0.000", "Ru -2.713 0.000 0.000", "Ru -1.357 2.350 0.000", "Ru 1.362 0.786 -2.228", "Ru -1.362 -0.786 2.228", "Ru 1.362 -0.786 2.228", "Ru 0.000 -1.573 -2.228", "Ru 0.000 1.573 2.228", "Ru -1.362 0.786 -2.228", "Ru 2.664 1.538 2.178", "Ru -2.664 -1.538 -2.178", "Ru 0.000 -3.076 2.178", "Ru 2.664 -1.538 -2.178", "Ru -2.664 1.538 2.178", "Ru 0.000 3.076 -2.178", "Ru -4.011 -0.779 2.190", "Ru 2.680 3.084 -2.190", "Ru -2.680 -3.084 2.190", "Ru 4.011 0.779 -2.190", "Ru -1.331 -3.863 -2.190", "Ru 2.680 -3.084 2.190", "Ru 1.331 -3.863 -2.190", "Ru 4.011 -0.779 2.190", "Ru -4.011 0.779 -2.190", "Ru -1.331 3.863 2.190", "Ru -2.680 3.084 -2.190"]}, "run_times": ["r²SCAN relaxation of the perfect crystal, in VASP (1 atoms): 294 s on 16 vCPUs (AMD EPYC).", "r²SCAN relaxation of a fault, with single points of it and of the perfect crystal, in VASP (11 atoms): 1,839 s on 32 vCPUs (AMD EPYC).", "a search of a guest's sites and forms on the learned potential PET-MAD (132 atoms): 40 s on 16 vCPUs (Intel Xeon).", "r²SCAN runs of the wide cell without a guest, in VASP, 2 runs (132 atoms): 3,091 to 8,462 s each on 32 vCPUs (AMD EPYC).", "r²SCAN relaxation and single point of a guest at one site, in VASP, 5 runs (132 atoms): 5,456 to 7,450 s each on 32 vCPUs (AMD EPYC).", "PBEsol search for the perfect crystal's volume, in VASP (1 atoms): 49 s on 16 vCPUs (AMD EPYC).", "PBEsol single points on r²SCAN's structures, in VASP, 4 runs (132 atoms): 2,313 to 6,265 s each on 32 vCPUs (AMD EPYC, Intel Xeon).", "RPBE search for the perfect crystal's volume, in VASP (1 atoms): 65 s on 16 vCPUs (AMD EPYC).", "RPBE single points on r²SCAN's structures, in VASP, 4 runs (132 atoms): 2,852 to 4,115 s each on 32 vCPUs (AMD EPYC)."]}